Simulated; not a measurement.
{"formula": "Hf2Si", "space_group": "I4/mcm", "property": "phonon-limited electrical resistivity", "method": {"name": "Harmonic phonons and their coupling to the electrons by linear response in r²SCAN, without spin–orbit coupling, and then the Boltzmann equation, whose result our own script scales to the converged plasma energy", "program": "dft", "known_error": "In our tests it gave 0.35 to 1.6 times the measured resistivities of 37 compounds, and typically 0.85 times."}, "notes": ["The mesh of phonons stands for a supercell 16 Å wide. The electrons' smearing of 0.4 eV, with which the phonons were calculated, can hide a weak charge-density wave. For the sums over the Fermi surface, the phonons and their coupling were interpolated onto a much denser mesh.", "The resistivity that is given without an axis is the inverse of the conductivity's mean over directions, the mean free path is a mean too, and the plasma energy a root mean square.", "In our tests on 20 superconductors, λ in r²SCAN was typically 1.5 times the value inferred from experiment."], "caution": "Some of these results are doubtful; see the notes after them.", "values": {"resistivity_300K_microohm_cm": 23, "resistivity_by_axis_300K_microohm_cm": {"a": 34, "c": 14}, "resistivity_rise_300K_percent_per_K": 0.37, "resistivity_77K_microohm_cm": 3.6, "resistivity_of_8nm_wire_along_best_of_three_axes_300K_microohm_cm": 22, "current_weighted_mean_free_path_300K_nm": 10, "drude_lifetime_300K_fs": 17, "electronic_thermal_conductivity_by_wiedemann_franz_300K_W_per_m_K": 32, "plasma_energy_eV": 3.6, "plasma_energy_by_axis_eV": {"a": 2.8, "c": 4.8}, "root_mean_square_fermi_speed_1e6_m_per_s": 0.47, "states_of_both_spins_at_fermi_level_per_eV_per_atom": 0.41, "electron_phonon_coupling_lambda": 0.25, "transport_electron_phonon_coupling": 0.27, "phonon_energy_below_which_half_of_the_transport_coupling_lies_meV": 15, "phonon_energy_below_which_half_of_the_resistivity_at_77K_lies_meV": 15}, "structure": {"cell": {"a": 6.556, "c": 5.172}, "sites": [["Hf", "8h", 0.1568, 0.6568, 0], ["Si", "4a", 0, 0, 0.25]], "relaxed_in": "r²SCAN", "starting_structure": "a calculated one from the Materials Project"}, "ground_state": {"method": "r²SCAN", "program": "dft", "energy_above_hull_meV_per_atom": 0, "magnetic_order": "none"}, "notes_on_the_results": {"notes": ["The density of states is averaged over much less than 0.1 eV, and a mean over that range differs from it.", "In μΩ cm, the resistivity is 1207 times the transport coupling, λ_tr, over the square of the plasma energy in eV, times 0.95 for how fully 300 K excites the phonons, and times 0.95 for the rest: the current favours the states that scatter least, and the bands change within kT of the Fermi level. The rise with temperature and the value at 77 K are by Ziman's formula, which at 77 K lay 10 to 80% above the full Boltzmann equation in our tests.", "The wire is a square one along c, the best of three directions at right angles, whose walls scatter every electron diffusely. Wires in other directions may differ: in our two tests on cubic metals, they gave up to 7% more in NiAl, and about twice as much in ReO₃.", "The mean free path isn't scaled to the converged plasma energy, and its convergence with the mesh for the Fermi surface wasn't checked. With an eighth of the points on the mesh for the Fermi surface, the resistivity comes out 11% lower, and changes by up to 12% along single directions, and the wire's differs by 5%. That is usually mostly the coarser mesh's own error, and no error bar. The full mesh's density of states is within 3% of the converged one. The phonons' own mesh wasn't refined. The phonons were calculated directly at none of the wavevectors that would double the primitive cell, so an instability there could be missed."]}, "run_times": {"this_property": ["r²SCAN single point, 2 runs (6 atoms): 3 s (96 k-points) and 7 s (768 k-points) on 4 vCPUs (Intel Xeon 6975P-C).", "r²SCAN relaxation (6 atoms, 7×7×7 k-mesh, 2 steps): 11 s on 4 vCPUs (Intel Xeon Platinum 8175M).", "r²SCAN DFPT electron–phonon coupling with its ground state, Boltzmann resistivity and Eliashberg equations (6 atoms, 6×6×6 k-mesh, 3×3×3 q-mesh, 16×16×16 fine k- and q-mesh): 92 min on 60 vCPUs (Intel Xeon).", "Together these used 92 vCPU-hours."]}}